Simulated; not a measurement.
{"defect": "Zn in place of Al", "place": "4.9 Å into the amorphous Al₂O₃ from interface 2, amorphous InGaZnO₄ over amorphous Al₂O₃", "stack": "amorphous Al₂O₃ on amorphous InGaZnO₄", "series": ["Zn on the Al site of amorphous Al₂O₃ in a stack of amorphous Al₂O₃ on amorphous InGaZnO₄, by its depth at interface 2, amorphous InGaZnO₄ over amorphous Al₂O₃"], "model": "The clean cell has 270 atoms and is 11.0 × 11.0 Å in the plane. It repeats 14 Å of amorphous InGaZnO₄ and 11 Å of amorphous Al₂O₃, with no vacuum. The periodic stack has 14 Å of amorphous InGaZnO₄ and 11 Å of amorphous Al₂O₃, with two abrupt interfaces and no hydrogen. Both glasses were melted and quenched together, with walls to keep their cations from mixing, on the learned potential NEP89, and then annealed on the learned potential PET-MAD, while a restraint kept the layers from polarising along the normal. This one was chosen from 8 that r²SCAN relaxed, by their energies, gaps, built-in fields and odd coordinations. r²SCAN aged it by keeping whichever of 630 local disturbances lowered it, and relaxed its atoms and its period at a fixed area. The disorder of so small a cell leaves a built-in field of about 0.4 V/nm in the amorphous InGaZnO₄, in r²SCAN. It is one model of many possible local structures.", "method": "Plane-wave PAW DFT in our DFT code, with waves that fade out about a cutoff of 510 eV and end at 561, the one k-point (¼, ¼, ¼) and 0.01 eV of Gaussian smearing. The meta-GGA r²SCAN and the screened hybrid HSE06 each relaxed all the atoms, at a fixed lattice. The learned potential PET-MAD, which knows no charge, relaxed 42 starts near this site and proposed 12 forms. Rough neutral single points, and then the relaxed states' orbitals, suggested which charges could be stable with the Fermi level between about 0.1 and 4.2 eV on HSE06's scale below. No charge past ±4 was tried, nor past ±2 in a cell that differs from the clean one only by an O atom or an added H. r²SCAN relaxed the likeliest forms, and some that were built by rule, with the charge +1, 0 or −1. In each charge that it held, it also relaxed any new form among the lowest two that another learned potential found from those forms and 32 or more distortions. That search had two rounds, whose starts and forms are counted together, repeats included. The second had more and other distortions, and handed up to twice as many forms to r²SCAN. HSE06 relaxed the lowest of them and further starts, with the charge +1, 0 or −1. Each charge's lowest state was then solved again, in every functional, with a free spin and a search for lower electronic states. A charge counts only if it stays at the defect. Its periodic images are removed by this study's own solution of Komsa and Pasquarello's model, with a Gaussian charge and a fitted dipole between layers of calculated permittivity, lined up at the far atoms. As a check, HSE06 relaxed each state again in a cell of twice the area, without that search. A layer's band edges are calculated apart, in the same functional on a k-mesh, and lined up by the potential at its inner atoms. They are the bulk material's, and lack a thin layer's confinement, though a monolayer's are those of the lone sheet. A crystal's have r²SCAN's shift from spin–orbit coupling, which nothing else has, and a glass's lie in the tails of its bands. No energy has vibrations or temperature.", "known_errors": "Against 10 measured levels of dangling bonds at Si and SiC under SiO₂, HSE06 was 0.58 eV off on average (28% of the gap). That failed our check, as it did no better between like cases than predicting no change. On Si its +1/0 levels were on average 0.31 eV too low (28%), and its 0/−1 levels 0.13 eV too high (12%). On SiC those of a C adatom over a second-layer C, which may not be the measured centre, were 2.01 eV too high (62%). Against 46 measured levels of main-group defects in bulk crystals, placed in the middle of such stacks' channels, HSE06 gave a value for 43, and was 0.13 eV off on average (7% of the gap). That missed our marks, but beat predicting no change between like cases. Against 24 measured levels of transition metals placed likewise, HSE06 was 0.18 eV off on average (13% of the gap). That passed our check. Against 9 measured levels in insulators, which are less surely assigned, HSE06 gave a value for 7, and was 0.54 eV off on average (8% of the insulator's calculated gap), mostly too low. That missed our marks, but beat predicting no change between like cases. Against 36 measured valence offsets at insulators, HSE06 was 0.73 eV off on average (36% of their size), mostly too low. That missed our marks, but beat predicting no change between like cases. HSE06's isotropic hyperfine couplings were a median of 22% from 9 measured ones. That missed our marks, but beat predicting no change between like cases. This stack's HSE06 barrier for holes from amorphous InGaZnO₄ into amorphous Al₂O₃, as a mean over its interfaces, is 1.21 eV (127%) under one laboratory's measurement, and has the opposite sign, so which side's band edge is the higher is probably wrong here. A 4×4 k-mesh moved r²SCAN's formation energies of seven defects by up to 0.03 eV (about 1%) in a stack on Si that is 12 Å wide, and a Si vacancy's by 0.18 eV (about 5%) in one of 11 Å. The search for forms had one round unless the method says two, and it can miss a lower one, above all in a glass. After one round, a harder search put some charge over 0.1 eV lower in r²SCAN in 18 of 70 random defects, by 0.55 eV on average (19% of those formation energies) and up to 1.3. After two, a third round did so in 8 of 50 others, by 0.47 eV on average (23% of those formation energies) and up to 1.0. A state with fewer than two unpaired electrons had our DFT code's light search for lower electronic states, and its standard one lowered none of 180 such states. In 139 defects, VASP's r²SCAN levels on the same structures differed by 0.02 eV on average (0.8% of the first layer's HSE06 gap).", "notes": ["In HSE06's charge +1 the stack's own anions have bonded to each other (O208–O236), which takes two holes. A level that makes such a bond may be the stack's own, and the search reaches it beside only some defects.", "The defect may have further levels in its own layer's wider gap, since a charge whose orbital lies in the bands of amorphous InGaZnO₄ can't be kept on it here.", "A level within about 1 eV of an edge of amorphous Al₂O₃ may be that of a carrier which the glass traps by itself, beside the defect.", "In HSE06 the valence band of amorphous Al₂O₃ reaches into the gap of amorphous InGaZnO₄, to 0.30 eV, so a level or a Fermi level under that lies in that band."], "conventions": "Edges, levels and orbitals count from each functional's own valence edge of amorphous InGaZnO₄, where that layer comes nearest to the defect. A formation energy has the Fermi level there, and exchanges atoms with hcp Zn and fcc Al. A solid element has its r²SCAN structure, a dense k-mesh, and no spin unless it's Cr, Mn, Fe, Co or Ni. A hybrid's energy for a metal is a doubtful zero, as the program often warned there of an unstable state, and its search lowered Co and Ni by 0.1 to 0.3 eV an atom. Atoms keep their numbers in the clean stack. The near atoms' places count from the defect's centre, with z across the layers. Each is at its periodic image nearest that, so a bond may cross the cell's edge. An IAO charge is an atom's charge in our DFT code's intrinsic atomic orbitals. A distortion includes any shift of whole layers against each other, which so small a cell can exaggerate.", "the_site_in_the_clean_stack_in_HSE06": {"atoms": [{"atom": "Al151", "bonds_angstrom": ["O 1.807", "O 1.831", "O 1.838", "O 1.892", "O 1.954"], "iao_charge": 1.32}]}, "band_edges_eV": {"HSE06": {"amorphous InGaZnO₄": {"valence": 0.0, "conduction": 2.62}, "amorphous Al₂O₃": {"valence": 0.3, "conduction": 5.74}}, "HISS": {"amorphous InGaZnO₄": {"valence": 0.0, "conduction": 3.55}, "amorphous Al₂O₃": {"valence": 0.24, "conduction": 6.75}}, "TASK": {"amorphous InGaZnO₄": {"valence": 0.0, "conduction": 2.47}, "amorphous Al₂O₃": {"valence": 0.21, "conduction": 6.33}}, "r²SCAN": {"amorphous InGaZnO₄": {"valence": 0.0, "conduction": 1.51}, "amorphous Al₂O₃": {"valence": 0.28, "conduction": 4.65}}}, "lowest held charges as the Fermi level rises through the gap of amorphous InGaZnO₄": {"HSE06": ["+1", "0", "−1"], "HISS": ["+1", "0", "−1"], "TASK": ["0", "−1"], "r²SCAN": ["0", "−1"]}, "charge_transition_levels": [{"charges": "+1/0", "eV": {"HSE06": 1.07, "HISS": 1.49, "TASK": -0.17}, "against amorphous InGaZnO₄": {"in the gap": ["HSE06", "HISS"], "under the valence edge": ["TASK"]}, "in_HSE06": {"both_charges_can_be_the_lowest": true, "mass_weighted_distortion_angstrom_root_u": 5.5, "note": "The two charges differ in their bonds, so the distortion and any relaxation energy include that rebonding, which may have a barrier.", "from the edges of amorphous InGaZnO₄, eV": {"over_valence": 1.07, "under_conduction": 1.55}, "from the edges of amorphous Al₂O₃, eV": {"over_valence": 0.77, "under_conduction": 4.67}, "eV in a cell of twice the area": 1.03}}, {"charges": "0/−1", "eV": {"HSE06": 1.23, "HISS": 1.79, "TASK": 0.33, "r²SCAN": 0.45}, "against amorphous InGaZnO₄": {"in the gap": ["HSE06", "HISS", "TASK", "r²SCAN"]}, "in_HSE06": {"both_charges_can_be_the_lowest": true, "mass_weighted_distortion_angstrom_root_u": 7.0, "note": "The two charges differ in their bonds, so the distortion and any relaxation energy include that rebonding, which may have a barrier.", "from the edges of amorphous InGaZnO₄, eV": {"over_valence": 1.23, "under_conduction": 1.4}, "from the edges of amorphous Al₂O₃, eV": {"over_valence": 0.92, "under_conduction": 4.51}, "at the fixed atoms of charge 0": {"vertical_level_eV": 3.09, "relaxation_energy_eV": 1.86}, "eV in a cell of twice the area": 1.26}}], "U = E(q+1) + E(q−1) − 2E(q), in eV, by q": {"0": {"HSE06": 0.15, "HISS": 0.3, "TASK": 0.5}}, "charge_states": [{"charge": "+1", "formation_energy_eV": {"HSE06": 4.85, "HISS": 4.66}, "in_HSE06": {"net_spin_moment_mu_B": 0, "atoms": [{"atom": "Zn271", "bonds_angstrom": {"O217": 1.853, "O125": 1.92, "O139": 1.986, "O233": 2.053}, "bond_angles_degrees": [85.4, 92.1, 99.1, 105.6, 123.4, 144.0], "iao_charge": 1.56}, {"atom": "Al141", "bonds_angstrom": {"O111": 1.802, "O211": 1.843, "O108": 1.869, "O233": 1.871, "O139": 2.061}, "iao_charge": 1.29, "iao_charge_in_the_clean_stack": 1.31}, {"atom": "O219", "bonds_angstrom": {"Al159": 1.815, "Al145": 1.963, "Al150": 1.967}, "bond_angles_degrees": [89.1, 92.1, 132.1], "iao_charge": -0.89, "iao_charge_in_the_clean_stack": -0.88}, {"atom": "Al150", "bonds_angstrom": {"O234": 1.78, "O199": 1.806, "O233": 1.852, "O270": 1.863, "O219": 1.967}, "iao_charge": 1.28, "iao_charge_in_the_clean_stack": 1.27}, {"atom": "O236", "bonds_angstrom": {"O208": 1.467, "Al158": 1.806}, "bond_angles_degrees": [112.9], "iao_charge": -0.48, "iao_charge_in_the_clean_stack": -0.92}], "new_bonds_angstrom": {"O86–Al185": 1.92, "O125–Zn271": 1.92, "O139–Al141": 2.06, "O139–Zn271": 1.99, "Al187–O249": 2.0, "O208–O236": 1.47, "O217–Zn271": 1.85, "O233–Zn271": 2.05}, "broken_bonds_angstrom": {"Al141–O219": 2.63, "Al150–O236": 3.14}, "largest_move_of_a_host_atom_angstrom": {"within 5 Å": 1.11, "beyond": 0.41}, "included_correction_for_periodic_images_eV": 0.08, "near_atoms_angstrom": {"Zn271": [-0.08, -0.01, -0.11], "O217": [1.31, -1.2, -0.33], "O139": [-1.31, 0.8, 1.23], "O125": [-1.5, -1.05, -0.89], "O233": [-0.17, 1.82, -1.05], "O236": [1.42, 1.27, 1.82], "Al166": [-0.72, 0.29, 2.78], "Al141": [-1.28, 2.61, 0.24], "Al175": [-1.89, -2.24, 0.3], "O270": [1.91, 0.88, -2.07], "O73": [0.24, -1.11, 2.81], "Al174": [2.42, -0.82, -1.64], "Al150": [1.58, 2.43, -1.09], "O255": [-0.42, -3.07, 0.9], "Al161": [1.4, -2.96, 0.02], "Al147": [-0.63, 1.64, -2.86], "Al163": [-2.16, -0.84, -2.49], "O208": [0.78, 1.54, 3.11], "O111": [-2.97, 2.05, 0.01], "O234": [3.05, 2.12, -0.14], "O219": [1.07, 3.79, 0.24], "O108": [-0.93, 3.32, 1.93], "Al158": [2.99, 2.15, 1.61], "O211": [-1.41, 4.15, -0.76], "O199": [1.66, 3.92, -2.11], "Al145": [0.27, 4.86, -1.2], "Al159": [1.95, 5.22, 0.91]}}, "change of HSE06's formation energy in a cell of twice the area, eV": 0.07}, {"charge": "0", "formation_energy_eV": {"HSE06": 5.93, "HISS": 6.15, "r²SCAN": 5.9}, "in_HSE06": {"net_spin_moment_mu_B": 1, "atoms": [{"atom": "Zn271", "bonds_angstrom": {"O217": 1.873, "O125": 1.971, "O139": 1.997, "O233": 2.117, "O236": 2.221}, "iao_charge": 1.57}, {"atom": "O236", "bonds_angstrom": {"Al158": 1.78, "Zn271": 2.221}, "bond_angles_degrees": [154.0], "iao_charge": -0.57, "iao_charge_in_the_clean_stack": -0.92}, {"atom": "Al141", "bonds_angstrom": {"O111": 1.817, "O211": 1.857, "O233": 1.871, "O108": 1.888, "O139": 2.067}, "iao_charge": 1.28, "iao_charge_in_the_clean_stack": 1.31}, {"atom": "O219", "bonds_angstrom": {"Al159": 1.831, "Al145": 1.89, "Al150": 1.913}, "bond_angles_degrees": [92.1, 94.8, 132.7], "iao_charge": -0.9, "iao_charge_in_the_clean_stack": -0.88}, {"atom": "Al150", "bonds_angstrom": {"O234": 1.778, "O199": 1.825, "O233": 1.865, "O270": 1.873, "O219": 1.913}, "iao_charge": 1.28, "iao_charge_in_the_clean_stack": 1.27}], "new_bonds_angstrom": {"O125–Zn271": 1.97, "O139–Al141": 2.07, "O139–Zn271": 2.0, "O217–Zn271": 1.87, "O233–Zn271": 2.12, "O236–Zn271": 2.22}, "broken_bonds_angstrom": {"Al141–O219": 2.47, "Al150–O236": 2.75}, "largest_move_of_a_host_atom_angstrom": {"within 5 Å": 0.57, "beyond": 0.19}, "hirshfeld_spins": {"O236": 0.79}, "hyperfine_couplings_MHz": [{"atom": "O236", "isotope": "O-17", "isotropic": -51.8, "principal_values": [-311.4, 77.3, 78.7]}, {"atom": "O208", "isotope": "O-17", "isotropic": -27.9, "principal_values": [-65.8, -9.1, -8.9]}, {"atom": "Al158", "isotope": "Al-27", "isotropic": -30.0, "principal_values": [-31.8, -31.1, -27.3]}, {"atom": "O234", "isotope": "O-17", "isotropic": -16.5, "principal_values": [-31.5, -9.1, -8.9]}], "localised_orbitals": [{"eV": 2.51, "spin": "down", "filling": 0.0, "share_on_the_near_atoms": 0.8, "largest_shares": {"O236": 0.74}}], "included_correction_for_periodic_images_eV": 0.0, "near_atoms_angstrom": {"Zn271": [0.0, 0.0, 0.0], "O217": [1.26, -1.32, -0.44], "O125": [-1.49, -0.99, -0.82], "O139": [-1.3, 0.82, 1.28], "O233": [-0.18, 1.81, -1.09], "O236": [1.54, 1.0, 1.24], "Al141": [-1.21, 2.61, 0.25], "Al175": [-1.88, -2.21, 0.34], "O270": [1.92, 0.86, -2.07], "Al166": [-0.67, 0.39, 2.85], "O73": [0.22, -1.08, 2.84], "Al174": [2.42, -0.84, -1.65], "Al150": [1.58, 2.43, -1.11], "O255": [-0.42, -3.06, 0.93], "Al161": [1.39, -3.02, 0.03], "Al163": [-2.12, -0.82, -2.43], "Al147": [-0.63, 1.63, -2.86], "O111": [-2.92, 2.04, 0.01], "O234": [3.11, 2.25, -0.23], "O219": [0.98, 3.74, 0.16], "Al158": [2.93, 2.08, 1.51], "O108": [-0.91, 3.33, 1.97], "O211": [-1.45, 4.15, -0.77], "O199": [1.68, 3.93, -2.15], "Al145": [0.28, 4.84, -1.2], "Al159": [1.84, 5.1, 1.04]}}, "change of HSE06's formation energy in a cell of twice the area, eV": 0.02, "higher_forms_without_the_electronic_search": {"r²SCAN": [{"eV_higher": 0.04, "net_spin_moment_mu_B": 1, "new_bonds_angstrom": {"In39–O117": 2.27, "O125–Zn271": 1.96, "O139–Al141": 2.12, "O139–Zn271": 1.96, "Al185–O236": 1.98, "Al187–O249": 1.98, "O217–Zn271": 1.85, "O233–Zn271": 2.09}, "broken_bonds_angstrom": {"In22–O65": 3.01, "In39–O72": 3.13, "Al141–O219": 2.63, "Al150–O236": 2.84}}]}}, {"charge": "−1", "formation_energy_eV": {"HSE06": 7.15, "HISS": 7.94, "r²SCAN": 6.36}, "in_HSE06": {"net_spin_moment_mu_B": 0, "atoms": [{"atom": "Zn271", "bonds_angstrom": {"O217": 1.874, "O139": 1.983, "O125": 2.103, "O233": 2.194, "O236": 2.194}, "iao_charge": 1.57}, {"atom": "Al141", "bonds_angstrom": {"O111": 1.802, "O108": 1.838, "O233": 1.838, "O211": 1.859, "O139": 2.174}, "iao_charge": 1.29, "iao_charge_in_the_clean_stack": 1.31}, {"atom": "O219", "bonds_angstrom": {"Al159": 1.793, "Al145": 1.86, "Al150": 1.907}, "bond_angles_degrees": [93.6, 96.6, 136.6], "iao_charge": -0.91, "iao_charge_in_the_clean_stack": -0.88}, {"atom": "Al150", "bonds_angstrom": {"O234": 1.766, "O199": 1.847, "O233": 1.856, "O219": 1.907, "O270": 1.907}, "iao_charge": 1.27, "iao_charge_in_the_clean_stack": 1.27}, {"atom": "O236", "bonds_angstrom": {"Al158": 1.732, "Al185": 1.967, "Zn271": 2.194}, "bond_angles_degrees": [93.2, 131.1, 135.1], "iao_charge": -1.0, "iao_charge_in_the_clean_stack": -0.92}], "new_bonds_angstrom": {"O125–Zn271": 2.1, "O139–Zn271": 1.98, "Al185–O236": 1.97, "Al187–O249": 1.94, "O217–Zn271": 1.87, "O233–Zn271": 2.19, "O236–Zn271": 2.19}, "broken_bonds_angstrom": {"Al141–O219": 2.59, "Al150–O236": 2.66}, "largest_move_of_a_host_atom_angstrom": {"within 5 Å": 0.85, "beyond": 0.23}, "included_correction_for_periodic_images_eV": 0.06, "near_atoms_angstrom": {"Zn271": [0.11, 0.12, 0.24], "O217": [1.32, -1.2, -0.34], "O125": [-1.41, -0.92, -0.78], "O139": [-1.37, 0.81, 1.36], "O233": [-0.17, 1.87, -1.06], "O236": [1.25, 1.56, 1.43], "Al175": [-1.87, -2.15, 0.33], "Al141": [-1.23, 2.65, 0.22], "O270": [1.9, 0.91, -2.06], "Al174": [2.43, -0.78, -1.62], "O73": [0.23, -1.09, 2.81], "Al166": [-0.73, 0.33, 2.93], "Al150": [1.58, 2.49, -1.04], "O255": [-0.43, -3.0, 0.92], "Al161": [1.39, -2.93, 0.06], "Al163": [-2.06, -0.78, -2.38], "Al147": [-0.58, 1.67, -2.82], "O111": [-2.92, 2.06, -0.02], "Al158": [2.9, 2.1, 1.47], "O234": [3.15, 2.26, -0.26], "O108": [-0.9, 3.33, 1.9], "O219": [1.05, 3.88, 0.15], "Al185": [0.66, 2.94, 2.7], "O211": [-1.43, 4.2, -0.79], "O199": [1.67, 3.95, -2.16], "Al145": [0.3, 4.92, -1.2], "Al159": [1.85, 5.23, 1.02]}}, "change of HSE06's formation energy in a cell of twice the area, eV": 0.05}], "to_add_to_HSE06's_formation_energies_eV": {"with Al from amorphous Al₂O₃ that is in equilibrium with the element O": -7.49}, "charges_tried_and_not_held": {"r²SCAN": {"+1": "a hole lay in the stack's own filled states, wholly or in part"}}, "agreement_of_the_functionals": {"formation_energies_of_one_sign": "3 of 3"}, "run_times": ["r²SCAN relaxation in our DFT code, 13 runs (270 atoms): 71 to 505 s each on 16 vCPUs (AMD EPYC, AMD EPYC 9755, Intel Xeon, Intel Xeon 6975P-C).", "search of the defect's forms with the learned potential PET-MAD, 2 runs (270 atoms): 204 to 262 s each on 16 vCPUs (AMD EPYC).", "r²SCAN single point with a search for lower states in our DFT code, 3 runs (270 atoms): 135 to 315 s each on 16 vCPUs (AMD EPYC, Intel Xeon).", "r²SCAN rough single points on the proposed forms in our DFT code, 3 runs (270 atoms): 142 to 282 s each on 16 vCPUs (AMD EPYC, Intel Xeon).", "relaxations with a learned potential, and not DFT, 4 runs (270 atoms): 10 to 15 s each on one shared H100.", "HSE06 relaxation in our DFT code (270 atoms): 19 s on one H200.", "HSE06 single point with a search for lower states in our DFT code (270 atoms): 35 s on one H200.", "HSE06 relaxation in our DFT code, 2 runs (270 atoms): 833 to 1,207 s each on 32 vCPUs (AMD EPYC).", "HSE06 relaxation in our DFT code, 2 runs (270 atoms): 559 to 852 s each on 16 vCPUs (Intel Xeon 6975P-C, Intel Xeon Platinum 8375C).", "HSE06 relaxation in our DFT code, 4 runs (270 to 540 atoms): 38 to 118 s each on one H100.", "HSE06 single point with a search for lower states in our DFT code, 4 runs (270 atoms): 40 to 91 s each on one H100.", "HISS single point with a search for lower states in our DFT code, 4 runs (270 atoms): 54 to 75 s each on one H100.", "TASK single point with a search for lower states in our DFT code, 3 runs (270 atoms): 13 to 18 s each on one H100.", "TASK single point with a search for lower states in our DFT code (270 atoms): 129 s on 16 vCPUs (AMD EPYC).", "r²SCAN relaxation in our DFT code (270 atoms): 13 s on one H100.", "HSE06 relaxation in our DFT code (540 atoms): 555 s on 60 vCPUs (Intel Xeon)."]}